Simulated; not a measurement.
{"formula": "Ba6Al4(B6O13)(B6O14)(BO3)2", "space_group": "P-1", "property": "relaxed structure and ground state", "method": {"name": "vdW-DF-cx", "program": "VASP 6.6.1", "in_general": "The crystal is relaxed with density functional theory in VASP, a plane-wave PAW code, using vdW-DF-cx, a nonlocal van der Waals functional, with spin. DFT starts from a learned potential's guess (PET-MAD or PET-OMat) where that lies near the starting structure, and from the starting structure too where the guess goes far. A few collinear magnetic orders are tried wherever a moment survives, and the relaxation keeps the starting symmetry unless such an order lowers it. All this is at 0 K, for perfectly ordered crystals, without zero-point energy, spin–orbit coupling or a Hubbard U. VASP gives the energies, forces and stresses, and our own optimiser moves the atoms and the cell, with the stress corrected for the finite cutoff."}, "structure": {"cell": {"a": 7.028, "b": 13.864, "c": 14.715, "alpha": 86.21, "beta": 89.12, "gamma": 83.37}, "sites": [["Ba", "2i", 0.0457, 0.1475, 0.2428], ["Ba", "2i", 0.0516, 0.6413, 0.2417], ["Ba", "2i", 0.2071, 0.906, 0.4527], ["Ba", "2i", 0.2149, 0.4092, 0.4524], ["Ba", "2i", 0.4235, 0.8891, 0.1753], ["Ba", "2i", 0.4348, 0.3932, 0.171], ["Al", "2i", 0.0499, 0.5936, 0.9661], ["Al", "2i", 0.0624, 0.176, 0.957], ["Al", "2i", 0.2815, 0.641, 0.627], ["Al", "2i", 0.2894, 0.14, 0.6276], ["B", "2i", -0.0021, 0.6092, 0.7708], ["B", "2i", 0.0102, 0.1131, 0.7729], ["B", "2i", 0.1517, 0.6732, 0.4448], ["B", "2i", 0.1572, 0.172, 0.4463], ["B", "2i", 0.231, 0.3656, 0.9325], ["B", "2i", 0.2502, 0.8649, 0.9232], ["B", "2i", 0.4176, 0.4444, 0.6462], ["B", "2i", 0.4215, 0.1174, 0.0341], ["B", "2i", 0.424, 0.6287, 0.0336], ["B", "2i", 0.4297, 0.9432, 0.6456], ["B", "2i", 0.4236, 0.7265, 0.3389], ["B", "2i", 0.4264, 0.2296, 0.3384], ["B", "2i", 0.4783, 0.3721, 0.803], ["B", "2i", 0.4971, 0.1264, 0.2001], ["O", "2i", 0.0533, 0.3633, 0.1411], ["O", "2i", 0.0515, 0.8479, 0.1433], ["O", "2i", 0.064, 0.8608, 0.9449], ["O", "2i", 0.0665, 0.5948, 0.4246], ["O", "2i", 0.0756, 0.0934, 0.423], ["O", "2i", 0.0768, 0.3023, 0.9621], ["O", "2i", 0.0922, 0.9509, 0.2644], ["O", "2i", 0.1065, 0.4515, 0.271], ["O", "2i", 0.1193, 0.461, 0.9503], ["O", "2i", 0.1473, 0.6547, 0.7287], ["O", "2i", 0.1687, 0.1513, 0.7328], ["O", "2i", 0.1656, 0.2, 0.535], ["O", "2i", 0.1704, 0.7038, 0.5319], ["O", "2i", 0.2196, 0.7324, 0.3721], ["O", "2i", 0.2276, 0.2339, 0.3767], ["O", "2i", 0.2877, 0.6285, 0.9691], ["O", "2i", 0.2987, 0.1151, 0.964], ["O", "2i", 0.2925, 0.3507, 0.8396], ["O", "2i", 0.3065, 0.8628, 0.8335], ["O", "2i", 0.3405, 0.521, 0.5901], ["O", "2i", 0.3481, 0.0197, 0.5911], ["O", "2i", 0.3721, 0.103, 0.1244], ["O", "2i", 0.3919, 0.6001, 0.1244], ["O", "2i", 0.3874, 0.8721, 0.9901], ["O", "2i", 0.3984, 0.3462, 0.9948], ["O", "2i", 0.4079, 0.2128, 0.2396], ["O", "2i", 0.4158, 0.7095, 0.2406], ["O", "2i", 0.4467, 0.8513, 0.614], ["O", "2i", 0.4561, 0.3545, 0.6106], ["O", "2i", 0.4541, 0.4586, 0.7362], ["O", "2i", 0.4934, 0.9582, 0.7322], ["O", "2i", 0.4893, 0.82, 0.3519], ["O", "2i", 0.5042, 0.6776, 0.652]], "relaxed_in": "vdW-DF-cx", "starting_structure": "a measured one from the Crystallography Open Database", "before_relaxation": {"space_group": "P-1", "cell": {"a": 7.007, "b": 13.88, "c": 14.702, "alpha": 86.48, "beta": 88.99, "gamma": 83.46}, "sites": [["Ba", "2i", 0.0414, 0.1458, 0.2423], ["Ba", "2i", 0.0496, 0.6409, 0.242], ["Ba", "2i", 0.2122, 0.9055, 0.4539], ["Ba", "2i", 0.2159, 0.408, 0.4531], ["Ba", "2i", 0.428, 0.8879, 0.175], ["Ba", "2i", 0.4365, 0.3904, 0.172], ["Al", "2i", 0.0504, 0.5927, 0.965], ["Al", "2i", 0.0606, 0.1786, 0.9574], ["Al", "2i", 0.2824, 0.6418, 0.6267], ["Al", "2i", 0.2862, 0.1408, 0.6279], ["B", "2i", 0.0008, 0.6096, 0.7693], ["B", "2i", 0.009, 0.1146, 0.7731], ["B", "2i", 0.1579, 0.671, 0.4459], ["B", "2i", 0.1603, 0.1692, 0.4467], ["B", "2i", 0.2328, 0.3674, 0.932], ["B", "2i", 0.2532, 0.8631, 0.9257], ["B", "2i", 0.4165, 0.4451, 0.6478], ["B", "2i", 0.4184, 0.1189, 0.0344], ["B", "2i", 0.4239, 0.6253, 0.0346], ["B", "2i", 0.4251, 0.9444, 0.6487], ["B", "2i", 0.4297, 0.7249, 0.3384], ["B", "2i", 0.431, 0.2268, 0.3397], ["B", "2i", 0.4791, 0.3731, 0.8033], ["B", "2i", 0.4978, 0.1275, 0.1992], ["O", "2i", 0.0455, 0.3628, 0.1416], ["O", "2i", 0.0495, 0.8474, 0.1429], ["O", "2i", 0.0704, 0.8541, 0.9475], ["O", "2i", 0.0718, 0.5944, 0.4251], ["O", "2i", 0.0781, 0.0927, 0.4229], ["O", "2i", 0.0804, 0.3062, 0.963], ["O", "2i", 0.0959, 0.9496, 0.2626], ["O", "2i", 0.1057, 0.45, 0.2699], ["O", "2i", 0.1167, 0.4602, 0.9514], ["O", "2i", 0.1481, 0.6542, 0.7271], ["O", "2i", 0.1618, 0.1524, 0.731], ["O", "2i", 0.1637, 0.197, 0.5353], ["O", "2i", 0.1713, 0.7014, 0.5326], ["O", "2i", 0.2299, 0.7291, 0.3744], ["O", "2i", 0.2335, 0.2306, 0.3796], ["O", "2i", 0.2888, 0.6241, 0.9712], ["O", "2i", 0.2939, 0.117, 0.9666], ["O", "2i", 0.2939, 0.3541, 0.84], ["O", "2i", 0.3095, 0.8564, 0.8363], ["O", "2i", 0.3438, 0.5227, 0.5926], ["O", "2i", 0.3489, 0.0215, 0.5949], ["O", "2i", 0.373, 0.1035, 0.1245], ["O", "2i", 0.3898, 0.5997, 0.1251], ["O", "2i", 0.3916, 0.869, 0.9908], ["O", "2i", 0.3989, 0.3515, 0.9935], ["O", "2i", 0.407, 0.2103, 0.2415], ["O", "2i", 0.4196, 0.7079, 0.2417], ["O", "2i", 0.4431, 0.8547, 0.616], ["O", "2i", 0.448, 0.356, 0.6131], ["O", "2i", 0.4587, 0.4586, 0.7366], ["O", "2i", 0.4843, 0.9577, 0.7363], ["O", "2i", 0.4966, 0.8169, 0.3523], ["O", "2i", 0.4998, 0.6813, 0.6508]]}}, "values": {"volume_Å3_per_atom": 12.47, "density_g_per_cm3": 3.77, "formation_energy_eV_per_atom": -2.835, "band_gap_eV": 4.72, "least_direct_gap_eV": 4.72, "magnetic_order": "none"}, "measured": ["The calculation began from the structure of COD 1560698 (Chen et al., Journal of Solid State Chemistry, 2016, doi:10.1016/j.jssc.2016.10.014)."], "notes_on_the_results": {"notes": ["Relaxed Ba₆Al₄(B₆O₁₃)(B₆O₁₄)(BO₃)₂: space group P-1, 114 atoms in the primitive cell, 12.47 Å³ per atom, 3.77 g/cm³", "Neighbours: Ba1 has 9 O at 2.71 to 3.26 Å [1 more O at 3.41 Å]. Ba2 has 9 O at 2.62 to 3.17 Å [2 more O at 3.53 to 3.60 Å]. Ba3 and Ba4 have 10 O at 2.66 to 3.44 Å [more O from 3.92 Å]. Ba5 has 9 O at 2.62 to 3.16 Å [1 more O at 3.69 Å]. Ba6 has 9 O (8 at 2.66 to 2.89 and 1 at 3.29 Å) [1 more O at 3.80 Å]. Al1 has 5 O at 1.78 to 1.97 Å. Al2, Al3 and Al4 have 4 O at 1.74 to 1.79 Å [AlO₄ tetrahedron, angles 103 to 118°]. B1, B2, B3, B4, B6, B7, B8, B9 and B10 have 3 O at 1.35 to 1.42 Å. B5, B11, B12, B13 and B14 have 4 O at 1.44 to 1.51 Å. O1, O20 and O21 have 1 B at 1.36 to 1.41 Å, 1 Al at 1.78 to 1.79 Å (B–O–Al 123 to 130°) and 2 Ba (1 at 2.81 to 2.91 and 1 at 3.26 to 3.44 Å). O2, O10 and O12 have 1 B at 1.39 to 1.42 Å, 1 Al at 1.74 to 1.76 Å (B–O–Al 129 to 135°) and 2 Ba at 2.79 to 3.29 Å. O3, O13, O16 and O17 have 1 B at 1.35 to 1.39 Å, 1 Al at 1.74 to 1.80 Å (B–O–Al 126 to 136°) and 1 Ba at 2.81 to 3.00 Å. O4, O5, O7 and O8 have 1 B at 1.35 to 1.36 Å and 3 Ba at 2.62 to 2.91 Å. O6 has 1 B at 1.51 Å, 2 Al at 1.77 and 1.97 Å and 1 Ba at 3.17 Å. O9 has 1 B at 1.49 Å and 2 Al at 1.88 Å. O11 has 1 B at 1.39 Å, 1 Al at 1.76 Å (B–O–Al 135°) and 2 Ba at 3.15 and 3.16 Å. O14, O15, O22, O23, O26 and O27 have 2 B at 1.38 to 1.51 Å (120 to 128° apart) and 2 Ba at 2.62 to 2.99 Å. O18, O19, O24, O25, O28, O29, O30 and O31 have 2 B at 1.37 to 1.50 Å (116 to 125° apart) and 1 Ba at 2.70 to 2.94 Å. O32 and O33 have 1 B at 1.44 to 1.45 Å, 1 Al at 1.75 Å (B–O–Al 134 to 135°) and 2 Ba at 2.67 to 2.74 Å. The shortest Al–Al distance is 2.88 Å, Ba–B 3.13 Å, Ba–Al 3.53 Å and Ba–Ba 3.98 Å.", "Formation energy: −2.835 eV per atom, from bcc Ba (space group Im-3m), fcc Al (space group Fm-3m), α-rhombohedral B (space group R-3m) and O₂ molecules.", "Magnetism: no moments survive from a start with parallel spins.", "Band gap (vdW-DF-cx): 4.72 eV, direct, at Γ."]}, "run_times": {"this_calculation": ["The learned potential PET-MAD, first guess at the structure, which DFT may not use (114 atoms): 1.8 min on 4 vCPUs (AMD EPYC).", "VASP, vdW-DF-cx single point, 2 runs (114 atoms): 22 min (4 k-points, spin-polarised, light settings) and 38 min (16 k-points) on 32 vCPUs (AMD EPYC).", "The learned potential PET-OMat, finite-difference Hessian to precondition DFT's relaxation (114 atoms): 84 s on 4 vCPUs (AMD EPYC).", "VASP, vdW-DF-cx relaxation (114 atoms, 4 k-points, 5 steps): 87 min on 32 vCPUs (Intel Xeon).", "VASP, vdW-DF-cx single point with band energies (114 atoms, 8 k-points, bands at 49 k-points): 1.8 h on 32 vCPUs (AMD EPYC).", "Together these used 138 vCPU-hours."]}}